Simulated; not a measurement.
{"material": "amorphous Zr₈₁Co₁₉", "nominal_atomic_percent": {"Co": 19.0, "Zr": 81.0}, "how_its_cells_were_made": "The learned potential PET-OMat-S 1.0 cooled 6 melts of about 100 atoms (starting temperature 1800 to 2000 K) at 14 to 16 K/ps, with its pressure corrected to DFT's, to 45% of their starting temperature, and then to 300 K in a few ps. VASP, in r²SCAN at one k-point, with collinear spin from a ferromagnetic start, then relaxed each glass's atoms and volume at 0 K. So fast a quench leaves more disorder than a real glass has, and the composition may really crystallise or unmix.", "cell": "Number 3 of 5. One cell's values scatter about the glass's.", "atoms_in_the_cell": {"Co": 18, "Zr": 79}, "structure": {"method": "A learned potential's quench, relaxed in r²SCAN by VASP.", "cubic_cell_side_angstrom": 12.619, "positions_angstrom": {"Co": [[6.87, 1.08, 8.34], [3.02, 2.55, 3.0], [6.0, 12.02, 0.78], [11.87, 6.24, 5.45], [2.06, 8.91, 0.61], [12.55, 3.79, 4.83], [3.38, 4.7, 7.3], [1.86, 7.77, 8.41], [8.3, 11.36, 2.29], [8.69, 5.48, 8.05], [6.29, 7.92, 6.31], [10.81, 0.34, 6.06], [2.28, 9.97, 4.47], [8.9, 7.21, 3.07], [4.48, 5.39, 12.31], [2.13, 0.65, 6.73], [10.78, 11.58, 11.37], [1.11, 4.39, 10.51]], "Zr": [[1.01, 3.97, 2.46], [5.98, 7.23, 3.9], [6.55, 0.92, 11.11], [0.73, 11.32, 11.91], [3.16, 6.0, 9.84], [4.67, 12.53, 8.9], [2.56, 9.27, 10.68], [7.9, 8.45, 11.74], [2.09, 2.69, 8.97], [0.49, 10.47, 2.74], [1.38, 0.93, 1.42], [6.09, 10.27, 7.23], [8.03, 1.27, 1.57], [1.9, 5.7, 4.56], [8.97, 4.08, 12.53], [10.05, 11.66, 4.07], [7.63, 4.35, 3.03], [6.51, 9.55, 1.76], [9.91, 10.53, 7.06], [4.33, 4.83, 2.17], [9.51, 2.12, 4.4], [7.12, 6.47, 1.23], [6.08, 5.71, 7.88], [10.26, 9.38, 10.17], [2.66, 3.52, 12.35], [10.52, 4.32, 6.63], [10.22, 6.62, 0.75], [8.09, 11.48, 9.38], [9.81, 9.41, 1.85], [10.67, 8.39, 4.67], [5.05, 4.85, 5.15], [7.65, 0.02, 6.0], [2.97, 10.23, 7.18], [7.91, 9.48, 4.73], [0.27, 11.44, 6.13], [3.3, 0.5, 11.47], [1.75, 12.15, 9.07], [9.7, 1.33, 11.3], [8.42, 6.39, 5.66], [4.61, 0.18, 6.08], [6.72, 5.97, 10.79], [3.43, 10.84, 1.36], [0.88, 8.27, 5.76], [0.95, 5.29, 7.43], [8.04, 8.19, 8.38], [0.19, 9.64, 8.78], [4.64, 7.83, 12.54], [8.42, 11.36, 12.34], [9.43, 1.48, 7.77], [0.23, 1.57, 11.34], [9.73, 6.17, 10.26], [12.19, 8.8, 12.55], [6.13, 12.09, 3.41], [10.99, 7.27, 7.65], [12.2, 4.58, 12.39], [2.42, 2.86, 5.5], [11.07, 12.33, 1.19], [11.43, 12.44, 9.14], [12.52, 1.33, 4.04], [3.0, 8.03, 2.92], [5.43, 10.66, 11.29], [4.77, 3.51, 10.17], [10.68, 5.11, 3.48], [7.77, 3.47, 9.46], [4.47, 1.32, 1.36], [12.51, 1.89, 7.04], [7.53, 3.35, 6.13], [0.0, 7.36, 2.64], [3.75, 7.39, 6.56], [4.7, 9.9, 4.53], [5.08, 8.3, 9.34], [5.62, 2.29, 3.88], [11.02, 2.54, 1.62], [2.69, 12.46, 4.03], [1.9, 6.44, 0.36], [4.94, 2.79, 7.45], [11.44, 3.61, 9.49], [6.26, 3.51, 0.11], [0.2, 6.8, 10.18]]}}, "density": {"method": "The volume that VASP's r²SCAN gave after the learned potential's quench.", "known_error": "Against 31 measured amorphous metals it was 3% high on average, and its root-mean-square error in a change was 9%.", "g_per_cm3": 6.83}}